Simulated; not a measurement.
{"formula": "K2Zn(CN)4", "space_group": "Fd-3m", "property": "the elastic constants, and the bulk, shear and Young's moduli", "method": {"name": "small strains, starting from the crystal as relaxed in LDA", "program": "our DFT code", "run_in": "LDA", "as_run": ["Our DFT code strained the relaxed crystal, in LDA."], "in_general": "The cell is strained slightly along each independent direction, its atoms are relaxed, and the elastic constants are read from the stresses, in the ground state's own method and magnetic order. The moduli are Hill's means for a dense polycrystal at 0 K. They say how a perfect crystal gives at first, and nothing of when it yields or breaks. Our DFT code, VASP or ABINIT gives the forces and stresses, and our own scripts fit the constants to them. Outside our DFT code they also relax the atoms, and they correct VASP's stress for its cutoff."}, "notes": ["Our DFT code strained the relaxed crystal, in LDA."], "structure": {"origin_choice": 2, "cell": {"a": 12.144}, "sites": [["K", "16c", 0, 0, 0], ["Zn", "8b", 0.375, 0.375, 0.375], ["C", "32e", 0.2823, 0.2823, 0.2823], ["N", "32e", 0.2271, 0.2271, 0.2271]], "relaxed_in": "LDA", "starting_structure": "a calculated one from the Materials Project"}, "values": {"bulk_modulus_in_GPa": 23, "shear_modulus_in_GPa": 4, "Young's_modulus_in_GPa": 12}, "notes_on_the_results": {"notes": ["Elastic constants in GPa (atoms relaxed under strains of about 1%): C₁₁ = 31.7, C₁₂ = 19.1, C₄₄ = 3.1.", "A polycrystal, by Hill's mean: bulk modulus 23.3 GPa, shear modulus 4.2 GPa, Young's modulus 11.8 GPa, Poisson's ratio 0.42."]}, "run_times": {"this_calculation": ["Our DFT code, LDA relaxation in a fixed cell for the elastic constants, 2 runs (22 atoms, 4×4×4 k-mesh): 12 s (4 steps) and 12 s (5 steps) on 16 vCPUs (AMD EPYC).", "Our DFT code, LDA relaxation in a fixed cell for the elastic constants (22 atoms, 4×4×4 k-mesh, 1 step): 11 s on 4 vCPUs (Intel Xeon).", "Together these used 7.1 vCPU-minutes."]}}